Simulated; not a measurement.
{"formula": "SrGeSeO6", "space_group": "P312", "property": "refractive index and optical absorption", "method": {"name": "r²SCAN by independent particles, moved to HSE06's gap, without excitons, local fields, phonons or spin–orbit coupling", "program": "dft", "known_error": "In our tests on 54 crystals with direct gaps over 1.2 eV, it missed the refractive index measured below the gap by 3% on average, while Abbe numbers were about a quarter too high, and absorption near the edge was often only half the measured."}, "notes": ["The remaining notes are on the crystal's structure and ground state.", "The gap in r²SCAN is typically 20 to 30% too narrow, by our tests."], "structure": {"cell": {"a": 4.903, "c": 5.443}, "sites": [["Sr", "1a", 0, 0, 0], ["Ge", "1d", "1/3", "2/3", 0.5], ["Se", "1f", "2/3", "1/3", 0.5], ["O", "6l", 0.3882, 0.013, 0.6908]], "relaxed_in": "r²SCAN", "starting_structure": "a calculated one from the Open Quantum Materials Database"}, "values": {"refractive_index_at_long_wavelengths": 1.8, "electronic_permittivity": 3.25, "refractive_index_at_589_nm": 1.83, "refractive_index_at_589_nm_by_polarisation": {"across c": 1.84, "along c": 1.8}, "birefringence_at_long_wavelengths": 0.04, "birefringence_at_589_nm": 0.044, "abbe_number": 49, "onset_of_direct_absorption_at_1_per_μm_eV": 5.2, "onset_above_band_gap_eV": 0.42, "onset_of_direct_absorption_at_10_per_μm_eV": 5.62, "direct_absorption_at_589_nm_per_μm": 0, "efficiency_of_an_ideal_solar_cell_0.5_μm_thick_by_direct_absorption_percent": 0.0}, "ground_state": {"method": "r²SCAN", "program": "dft", "energy_above_hull_meV_per_atom": 112, "magnetic_order": "none"}, "notes_on_the_results": {"notes": ["Every transition is moved up by 1.24 eV, which makes the least direct gap 4.92 eV, as in HSE06. The band gap in HSE06 is 4.77 eV, and without phonons nothing is absorbed between the two.", "The transition across r²SCAN's least direct gap, at Γ, is weak: its Kane energy 2|p|²/m is 0.13 eV, as a mean over polarisations (0.20 across c and 0.00 along c). That is summed over the 2 transitions within about 0.03 eV of the lowest. The first transition at that point whose mean Kane energy is 1 eV or more lies 0.39 eV higher.", "Some polarisation reaches 1 per μm at 5.13 eV, and at 5.30 eV all of them do, a spread of 0.16 eV. By axis, it is first reached at 5.13 eV across c and 5.30 eV along c.", "Up to 12 eV, the mean ε₂, smoothed by 0.1 eV, has peaks of 1.7 at 6.5 eV, 3.3 at 9.3 eV and 7.2 at 11.1 eV.", "The onsets share the error of HSE06's gap. In our tests on crystals other than halides to which it gave 4 to 6 eV, HSE06 missed 14 measured band gaps by 0.4 eV on average, nearly always too narrow, and 28 edges of absorption by as much, either way."]}, "run_times": {"this_property": ["HSE06 single point (9 atoms, 4×4×4 k-mesh): 9 s on 16 vCPUs (AMD EPYC).", "r²SCAN single point with independent-particle optics, 2 runs (9 atoms, 180 k-points): 13 s (1 k-point for the optics, 21 empty bands) and 2.4 min (31 empty bands, k·p interpolation between the k-points) on 4 vCPUs (AMD EPYC).", "Together these used 13 vCPU-minutes."]}}